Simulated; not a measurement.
{"formula": "K2Mn(PO4)2", "space_group": "P-3", "property": "Bader charges", "method": {"name": "r²SCAN+U (U = 1.7 eV on Mn), with Bader's analysis of the density", "program": "our DFT code", "known_error": "In our tests on over 100 crystals, our DFT code's and VASP's mean charges of an element differed by 0.01 e in the median, and by about 0.3 e at most, in perchlorates, where our DFT code's match a calculation with all the electrons."}, "notes": ["Sites are numbered by element in the order of the structure's list, and are given only where an element's atoms differ by 0.05 e or more.", "A Bader charge is not an oxidation state: in a salt it's usually smaller, and in an alloy it also counts how the atoms share the space.", "Our own script averages the atoms' charges, and gives any maximum of the density on a bond between two like atoms of a non-metal or metalloid to those atoms.", "The remaining notes are on the crystal's structure and ground state.", "In our tests on oxides, the gap in r²SCAN with a U missed measured ones by 0.5 eV on average, and was about as often too wide as too narrow.", "r²SCAN+U can choose the wrong magnetic order, or give one to a crystal that really has none."], "caution": "The crystal's structure or ground state is in some doubt; see the notes after the results.", "values": {"mean_charges_e": {"K": 0.88, "Mn": 2.15, "P": 3.87, "O": -1.46}, "charges_of_unlike_sites_e": {"O1": -1.56, "O2": -1.42}, "mean_basin_volumes_Å3": {"K": 19.5, "Mn": 6.6, "P": 2.8, "O": 15.0}}, "structure": {"cell": {"a": 4.851, "c": 8.962}, "sites": [["K", "2d", "1/3", "2/3", 0.3551], ["Mn", "1a", 0, 0, 0], ["P", "2d", "1/3", "2/3", 0.8234], ["O", "2d", "1/3", "2/3", 0.6537], ["O", "6g", 0.0575, 0.3419, 0.8768]], "relaxed_in": "r²SCAN+U (U = 1.7 eV on Mn)", "starting_structure": "a calculated one from the Open Quantum Materials Database"}, "ground_state": {"method": "r²SCAN+U", "program": "our DFT code", "energy_above_hull_meV_per_atom": 0, "magnetic_order": "ferromagnetic", "kind_of_order_is_decided_in_this_method": false}, "notes_on_the_results": {"notes": ["The basins leave out 6% of the cell, where the density is under 0.001 electrons per bohr³.", "The remaining notes are on the crystal's structure and ground state.", "The magnetic order is undecided, since the lowest states are too close to rank with confidence."]}, "run_times": {"this_property": ["Our DFT code, r²SCAN+U single point with Bader charges (13 atoms, 288 k-points, spin-polarised): 20 s on 16 vCPUs (Intel Xeon)."]}}